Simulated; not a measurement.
{"formula": "CsI", "space_group": "Pm-3m", "property": "relaxed structure and ground state", "method": {"name": "BEEF-vdW", "program": "VASP 6.6.1", "in_general": "The crystal is relaxed with density functional theory in VASP, a plane-wave PAW code, using BEEF-vdW, a nonlocal van der Waals functional that was trained on molecules, solids and surfaces, with spin. DFT starts from a learned potential's guess (PET-MAD or PET-OMat) where that lies near the starting structure, and from the starting structure too where the guess goes far. A few collinear magnetic orders are tried wherever a moment survives, and the relaxation keeps the starting symmetry unless such an order lowers it. All this is at 0 K, for perfectly ordered crystals, without zero-point energy, spin–orbit coupling or a Hubbard U. VASP gives the energies, forces and stresses, and our own optimiser moves the atoms and the cell, with the stress corrected for the finite cutoff.", "caveats": ["Spin–orbit coupling, which is left out, may narrow this gap. In our tests on 207 iodides, pooled over methods from PBE and r²SCAN to hybrids and G₀W₀, it took 0.2 eV off the gap in the median, and up to 0.5."]}, "structure": {"cell": {"a": 4.731}, "sites": [["Cs", "1a", 0, 0, 0], ["I", "1b", 0.5, 0.5, 0.5]], "relaxed_in": "BEEF-vdW", "starting_structure": "a measured one from the Crystallography Open Database", "before_relaxation": {"space_group": "Pm-3m", "cell": {"a": 4.567}, "sites": [["Cs", "1a", 0, 0, 0], ["I", "1b", 0.5, 0.5, 0.5]]}}, "values": {"volume_Å3_per_atom": 52.93, "density_g_per_cm3": 4.08, "formation_energy_eV_per_atom": -1.615, "band_gap_eV": 3.76, "least_direct_gap_eV": 3.86, "magnetic_order": "none"}, "measured": ["Measured at an unlisted temperature: a = 4.567 Å (Wyckoff, Crystal Structures, volume 1, 1963; COD 9008790). The relaxed volume is 11.2% larger."], "notes_on_the_results": {"notes": ["Relaxed CsI: space group Pm-3m, 2 atoms in the primitive cell, 52.93 Å³ per atom, 4.08 g/cm³", "Neighbours: Cs has 8 I at 4.10 Å [CsI₈ cube]. I has 8 Cs at 4.10 Å.", "Formation energy: −1.615 eV per atom, from bcc Cs (space group Im-3m) and solid I₂ (space group Cmce).", "Magnetism: no moments survive from a start with parallel spins.", "Band gap (BEEF-vdW): 3.76 eV, indirect, from M to Γ. The least direct gap is 3.86 eV, at Γ. Spin–orbit coupling, which is left out, may narrow this gap. In our tests on 207 iodides, pooled over methods from PBE and r²SCAN to hybrids and G₀W₀, it took 0.2 eV off the gap in the median, and up to 0.5."]}, "run_times": {"this_calculation": ["VASP, BEEF-vdW single point (2 atoms, 54 k-points, spin-polarised, light settings): 17 s on 16 vCPUs (AMD EPYC).", "The learned potential PET-OMat, finite-difference Hessian to precondition DFT's relaxation, 2 runs (2 atoms): 8 s each on 4 vCPUs (AMD EPYC).", "VASP, BEEF-vdW relaxation, 2 runs (2 atoms, 3 steps): 35 s (54 k-points) and 78 s (256 k-points) on 16 vCPUs (AMD EPYC).", "VASP, BEEF-vdW single point with band energies (2 atoms, 5×5×5 k-mesh, bands at 42 k-points): 29 s on 16 vCPUs (AMD EPYC).", "Together these used 43 vCPU-minutes."]}}